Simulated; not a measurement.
{"formula": "La6Rh2Sn", "space_group": "C2/m", "property": "Bader charges", "method": {"name": "r²SCAN, with Bader's analysis of the density", "program": "our DFT code", "known_error": "In our tests on over 100 crystals, our DFT code's and VASP's mean charges of an element differed by 0.01 e in the median, and by about 0.3 e at most, in perchlorates, where our DFT code's match a calculation with all the electrons."}, "notes": ["Sites are numbered by element in the order of the structure's list, and are given only where an element's atoms differ by 0.05 e or more.", "A Bader charge is not an oxidation state: in a salt it's usually smaller, and in an alloy it also counts how the atoms share the space.", "Our own script averages the atoms' charges, and gives any maximum of the density on a bond between two like atoms of a non-metal or metalloid to those atoms.", "Electrons between the atoms, as in an electride, count as an atom's unless the density has a maximum there.", "The values leave out spin–orbit coupling."], "structure": {"cell": {"a": 11.052, "b": 5.155, "c": 9.402, "beta": 95.9}, "sites": [["La", "4i", 0.0846, 0, 0.3608], ["La", "4i", 0.3023, 0, 0.888], ["La", "4i", 0.3956, 0, 0.3334], ["Rh", "4i", 0.2589, 0, 0.6187], ["Sn", "2a", 0, 0, 0]], "relaxed_in": "r²SCAN", "starting_structure": "a calculated one from the Alexandria database"}, "values": {"mean_charges_e": {"La": 0.87, "Rh": -1.67, "Sn": -1.91}, "charges_of_unlike_sites_e": {"La1": 0.82, "La2": 0.98, "La3": 0.83}, "mean_basin_volumes_Å3": {"La": 27.3, "Rh": 27.4, "Sn": 47.8}}, "ground_state": {"method": "r²SCAN", "program": "our DFT code", "energy_above_hull_meV_per_atom": 90, "magnetic_order": "none"}, "run_times": {"this_property": ["Our DFT code, r²SCAN single point with Bader charges (9 atoms, 360 k-points): 17 s on 16 vCPUs (AMD EPYC)."]}}